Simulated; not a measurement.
{"material": "amorphous Ti₀.₆Sr₀.₄O₁.₆ on Si", "family": "amorphous insulators on silicon, germanium and other cubic channels", "design": {"channel": "Si", "host": "Ti", "guest": "Sr", "share": 0.4, "nitrogen": 0}, "what": "one periodic stack of amorphous Ti₀.₆Sr₀.₄O₁.₆ and Si(001), with two interfaces", "formula": "Sr18Ti27O88Si88", "method": "A stack is periodic, with two abrupt interfaces on Si(001), and has no native oxide, interlayer, hydrogen or fixed charge. The insulator has just enough extra anions to take the electrons of the faces' cut bonds. The insulator was melted and quenched between the faces by the learned potential PET-MAD, with every mass set to 25 u, under restraints that keep the channel whole, its back bonds free of anions, the anions apart and the film unpolarised. Then r²SCAN relaxed it for up to about eight steps at one k-point, with the channel's inner planes held, and lined up the two sides by the potentials at their atoms. The insulator's edges are medians over 6 cells of the glass alone, which PET-MAD quenched and r²SCAN relaxed. They are from PBE0 with 1/ε∞ of exact exchange, in one snapshot of PET-MAD's zero-point and 300 K vibrations. The channel's edges are HSE06's at r²SCAN's lattice, with the valence edge raised as spin–orbit coupling raises r²SCAN's. The code is our DFT code, but for the channel's lattice and spin–orbit shift and the glass's ε∞, which are VASP's.", "check_against_measurements": {"summary": "This method failed its check, against internal photoemission from one group on 12 channels and photoemission from seven groups on silicon. Between channels, a change in the insulator's conduction edge over the channel's valence edge was 0.68 eV off (root mean square), where 0.5 was allowed and predicting no change gives 0.70. A change of insulator was 0.69 eV off for electrons, against 0.64, and 0.87 for holes, against 0.92. Without silica, both were about twice as far off as predicting no change. Against internal photoemission, the conduction edges of insulators other than silica lay 0.5 eV too low on silicon, on average, and 0.5 eV too high on germanium. Barriers for holes were 0.7 eV too high on average, and Al₂O₃'s and HfO₂'s on silicon 0.9 to 2.3 eV too high. Nine of the alloy channels weren't compared, SiGe among them. The channel's gap, which the barrier for electrons subtracts, is unchecked, as are the density, the permittivity and the bonds.", "properties": {}}, "caveats": ["The potential feels no long-range field, and it sets where the ions near the interface end up, and so the interface's dipole. Melting eight pairs again in r²SCAN moved their mean barriers by up to 0.7 eV, and the standard errors leave that out.", "A stack has a gap if r²SCAN gives it over 0.3 eV at its one k-point. The others are averaged in, and the mean is unsound if they are the majority.", "By our own rule, a cell is partly crystallised if its cations' strongest Bragg peak is over half a perfect crystal's. Glassy ones have 0.15 to 0.4 of it, and some lie between.", "The hybrid's gaps of these glasses can miss those of real films by about 2 eV either way. Silica's is 9.9 eV against a measured 8.9 (Afanas'ev and Stesmans, 2000)."], "against_photoemission": "This very pair wasn't compared. In the check's TiO₂ on Si, the barrier for holes is 1.13 eV above one group's measured value. This design may miss by another amount.", "this_stack": {"electron_barrier_ev": 0.615, "hole_barrier_ev": 3.886, "r2scan_gap_at_one_k_point_ev": 0.351}, "mean_of_all_stacks": {"electron_barrier_ev": 0.91, "hole_barrier_ev": 3.591, "percent_with_a_gap": 90.0}, "partly_crystallised": false, "strongest_bragg_peak_of_the_cations": 0.27, "mean_atom_of_the_channel_faces": {"bonds_to_insulator_anions": 2.062, "bonds_to_insulator_cations": 0.0, "bonds_along_the_face": 0.0, "share_with_under_four_bonds": 0.0}, "largest_force_left_ev_angstrom": 0.163, "quench_ps": 13.8, "structure_from_learned_potential": {"lattice_angstrom": [[10.88, 0.0, 0.0], [0.0, 10.88, 0.0], [0.0, 0.0, 32.274]], "sites_fractional": [["Si", 0.0145, 0.0203, 0.4169], ["Si", 0.228, 0.2221, 0.4244], ["Si", 0.9784, 0.4812, 0.4254], ["Si", 0.2678, 0.7857, 0.4151], ["Si", 0.483, 0.9805, 0.4222], ["Si", 0.7729, 0.2691, 0.432], ["Si", 0.5183, 0.5158, 0.4218], ["Si", 0.7284, 0.7239, 0.4243], ["Si", 0.1232, 0.3721, 0.3833], ["Si", 0.3756, 0.1251, 0.3805], ["Si", 0.1236, 0.8839, 0.3738], ["Si", 0.373, 0.6245, 0.3808], ["Si", 0.6286, 0.3686, 0.3836], ["Si", 0.8697, 0.1345, 0.381], ["Si", 0.6265, 0.8718, 0.3811], ["Si", 0.8747, 0.6232, 0.3817], ["Si", 0.9989, 0.2527, 0.3379], ["Si", 0.2541, 0.006, 0.3351], ["Si", 0.9977, 0.7476, 0.3374], ["Si", 0.2474, 0.498, 0.3393], ["Si", 0.5016, 0.2505, 0.3389], ["Si", 0.7495, 0.001, 0.3389], ["Si", 0.5001, 0.7488, 0.3377], ["Si", 0.7496, 0.4971, 0.3388], ["Si", 0.125, 0.125, 0.295], ["Si", 0.375, 0.375, 0.295], ["Si", 0.125, 0.625, 0.295], ["Si", 0.375, 0.875, 0.295], ["Si", 0.625, 0.125, 0.295], ["Si", 0.875, 0.375, 0.295], ["Si", 0.625, 0.625, 0.295], ["Si", 0.875, 0.875, 0.295], ["Si", 0.0, 0.0, 0.2528], ["Si", 0.25, 0.25, 0.2528], ["Si", 0.0, 0.5, 0.2528], ["Si", 0.25, 0.75, 0.2528], ["Si", 0.5, 0.0, 0.2528], ["Si", 0.75, 0.25, 0.2528], ["Si", 0.5, 0.5, 0.2528], ["Si", 0.75, 0.75, 0.2528], ["Si", 0.125, 0.375, 0.2107], ["Si", 0.375, 0.125, 0.2107], ["Si", 0.125, 0.875, 0.2107], ["Si", 0.375, 0.625, 0.2107], ["Si", 0.625, 0.375, 0.2107], ["Si", 0.875, 0.125, 0.2107], ["Si", 0.625, 0.875, 0.2107], ["Si", 0.875, 0.625, 0.2107], ["Si", 0.0, 0.25, 0.1685], ["Si", 0.25, 0.0, 0.1685], ["Si", 0.0, 0.75, 0.1685], ["Si", 0.25, 0.5, 0.1685], ["Si", 0.5, 0.25, 0.1685], ["Si", 0.75, 0.0, 0.1685], ["Si", 0.5, 0.75, 0.1685], ["Si", 0.75, 0.5, 0.1685], ["Si", 0.125, 0.125, 0.1264], ["Si", 0.375, 0.375, 0.1264], ["Si", 0.125, 0.625, 0.1264], ["Si", 0.375, 0.875, 0.1264], ["Si", 0.625, 0.125, 0.1264], ["Si", 0.875, 0.375, 0.1264], ["Si", 0.625, 0.625, 0.1264], ["Si", 0.875, 0.875, 0.1264], ["Si", 0.9988, 0.9966, 0.0828], ["Si", 0.2458, 0.2561, 0.083], ["Si", 0.9976, 0.5017, 0.0819], ["Si", 0.248, 0.7504, 0.0837], ["Si", 0.4987, 0.9996, 0.0854], ["Si", 0.7534, 0.2487, 0.0855], ["Si", 0.5013, 0.4957, 0.0848], ["Si", 0.754, 0.748, 0.0823], ["Si", 0.1145, 0.372, 0.0377], ["Si", 0.3719, 0.1237, 0.0442], ["Si", 0.1234, 0.8712, 0.0391], ["Si", 0.3703, 0.6154, 0.0444], ["Si", 0.6353, 0.377, 0.0439], ["Si", 0.8753, 0.128, 0.0418], ["Si", 0.6239, 0.876, 0.0437], ["Si", 0.8765, 0.6256, 0.0361], ["Si", 0.9879, 0.2464, 0.9927], ["Si", 0.2189, 0.0338, 0.002], ["Si", 0.0241, 0.727, 0.9915], ["Si", 0.2276, 0.5165, 0.9988], ["Si", 0.5283, 0.2244, 0.0088], ["Si", 0.7311, 0.0193, 0.0019], ["Si", 0.4892, 0.7507, 0.0065], ["Si", 0.7685, 0.4772, 0.995], ["O", 0.4859, 0.9733, 0.9159], ["Sr", 0.4832, 0.2315, 0.4963], ["O", 0.4631, 0.0875, 0.834], ["O", 0.4754, 0.95, 0.7372], ["O", 0.6802, 0.795, 0.7734], ["O", 0.1053, 0.1294, 0.998], ["O", 0.8517, 0.6574, 0.6685], ["Sr", 0.4013, 0.3028, 0.6169], ["Ti", 0.3497, 0.0338, 0.5839], ["O", 0.4374, 0.7278, 0.9074], ["Sr", 0.8087, 0.3284, 0.9115], ["Sr", 0.4381, 0.7301, 0.6613], ["Ti", 0.3234, 0.1663, 0.8484], ["O", 0.8527, 0.245, 0.6899], ["O", 0.0248, 0.538, 0.4709], ["Ti", 0.7728, 0.3746, 0.8124], ["Ti", 0.6419, 0.1392, 0.8364], ["Ti", 0.4459, 0.4318, 0.8052], ["O", 0.9728, 0.2152, 0.9432], ["O", 0.625, 0.1946, 0.9001], ["Ti", 0.3997, 0.3668, 0.9275], ["O", 0.2744, 0.0762, 0.6372], ["Sr", 0.4664, 0.172, 0.7547], ["O", 0.005, 0.2771, 0.5789], ["O", 0.137, 0.6116, 0.6499], ["O", 0.7324, 0.2157, 0.4771], ["Sr", 0.8998, 0.079, 0.7838], ["O", 0.6224, 0.6192, 0.4318], ["O", 0.7603, 0.4995, 0.764], ["O", 0.7728, 0.9868, 0.9538], ["Ti", 0.2396, 0.6711, 0.7943], ["O", 0.9848, 0.9155, 0.8546], ["O", 0.3064, 0.9178, 0.5406], ["Ti", 0.6911, 0.2607, 0.6606], ["O", 0.5945, 0.324, 0.8141], ["O", 0.314, 0.682, 0.5929], ["Sr", 0.5358, 0.8324, 0.842], ["O", 0.7722, 0.0172, 0.7183], ["Ti", 0.2991, 0.9092, 0.7489], ["O", 0.2453, 0.9981, 0.9535], ["O", 0.6187, 0.1176, 0.9872], ["O", 0.9525, 0.9667, 0.4578], ["Sr", 0.0347, 0.7435, 0.7011], ["Sr", 0.2543, 0.616, 0.8939], ["O", 0.8157, 0.4772, 0.5823], ["Ti", 0.7485, 0.7499, 0.644], ["Sr", 0.7538, 0.9751, 0.4876], ["O", 0.5442, 0.2562, 0.6882], ["O", 0.0296, 0.0783, 0.6392], ["O", 0.2722, 0.5781, 0.5087], ["Sr", 0.9796, 0.4541, 0.6303], ["O", 0.5411, 0.0337, 0.4639], ["O", 0.883, 0.3051, 0.7717], ["Ti", 0.6414, 0.9141, 0.7332], ["O", 0.6409, 0.8273, 0.6852], ["O", 0.3797, 0.8265, 0.9832], ["O", 0.4495, 0.8909, 0.602], ["O", 0.1941, 0.0623, 0.8422], ["Ti", 0.1174, 0.1912, 0.608], ["Ti", 0.3979, 0.7905, 0.5602], ["O", 0.3879, 0.3994, 0.5478], ["O", 0.3735, 0.88, 0.4319], ["Ti", 0.4426, 0.5307, 0.5187], ["O", 0.9796, 0.7762, 0.9468], ["O", 0.238, 0.8673, 0.6967], ["O", 0.0749, 0.8313, 0.6083], ["O", 0.7149, 0.5079, 0.9483], ["Sr", 0.1706, 0.3714, 0.5279], ["O", 0.6075, 0.5041, 0.5418], ["O", 0.6323, 0.3325, 0.6113], ["O", 0.0178, 0.013, 0.7106], ["Sr", 0.2146, 0.4507, 0.7028], ["Ti", 0.639, 0.0427, 0.9183], ["O", 0.4383, 0.41, 0.7487], ["O", 0.8164, 0.7728, 0.5865], ["O", 0.0524, 0.7614, 0.5273], ["Sr", 0.1084, 0.9783, 0.5117], ["O", 0.1825, 0.7588, 0.4554], ["Ti", 0.1444, 0.6743, 0.5986], ["O", 0.3405, 0.2913, 0.8108], ["Sr", 0.8015, 0.2218, 0.5633], ["Sr", 0.8935, 0.7049, 0.8784], ["O", 0.2605, 0.0774, 0.7289], ["Ti", 0.3571, 0.88, 0.9297], ["Ti", 0.9244, 0.8973, 0.5955], ["O", 0.2127, 0.1426, 0.5626], ["O", 0.1346, 0.6246, 0.9797], ["Ti", 0.5816, 0.6222, 0.9206], ["O", 0.9019, 0.0071, 0.5537], ["O", 0.2765, 0.2671, 0.4686], ["O", 0.8757, 0.3787, 0.4407], ["O", 0.0757, 0.5539, 0.5679], ["O", 0.5538, 0.5772, 0.8075], ["O", 0.4775, 0.298, 0.969], ["O", 0.4855, 0.4818, 0.899], ["Ti", 0.5363, 0.4469, 0.7011], ["O", 0.8306, 0.4717, 0.8505], ["O", 0.6238, 0.6411, 0.6236], ["Ti", 0.1728, 0.026, 0.6834], ["O", 0.2334, 0.8516, 0.8891], ["O", 0.9894, 0.4617, 0.7084], ["O", 0.3657, 0.7875, 0.7869], ["O", 0.7091, 0.4255, 0.6852], ["O", 0.1581, 0.889, 0.7808], ["O", 0.1254, 0.1127, 0.4353], ["Ti", 0.6605, 0.4969, 0.5938], ["Ti", 0.1391, 0.8934, 0.841], ["O", 0.7749, 0.763, 0.4694], ["O", 0.8544, 0.9069, 0.649], ["Ti", 0.8547, 0.3929, 0.7239], ["O", 0.6769, 0.7009, 0.8859], ["O", 0.4754, 0.4604, 0.4668], ["O", 0.2836, 0.4652, 0.9541], ["O", 0.7968, 0.2192, 0.8395], ["O", 0.4857, 0.701, 0.5248], ["O", 0.8714, 0.3697, 0.9868], ["O", 0.1255, 0.7055, 0.8358], ["O", 0.3178, 0.5404, 0.8212], ["O", 0.5576, 0.6093, 0.7199], ["O", 0.688, 0.9922, 0.8671], ["O", 0.1836, 0.6289, 0.7456], ["Sr", 0.8485, 0.6321, 0.5269], ["O", 0.661, 0.0676, 0.7867], ["Ti", 0.1317, 0.6561, 0.4955], ["O", 0.5794, 0.6825, 0.9741], ["Ti", 0.6477, 0.6272, 0.7663], ["Ti", 0.8777, 0.0634, 0.6753], ["O", 0.1781, 0.3162, 0.6394], ["O", 0.423, 0.4813, 0.6648], ["Sr", 0.0183, 0.0027, 0.9297], ["O", 0.3208, 0.2542, 0.8966], ["O", 0.7591, 0.1277, 0.6335], ["O", 0.4655, 0.1336, 0.5687]]}, "structure_after_r2scan": {"lattice_angstrom": [[10.88, 0.0, 0.0], [0.0, 10.88, 0.0], [0.0, 0.0, 32.274]], "sites_fractional": [["Si", 0.017, 0.0259, 0.416], ["Si", 0.234, 0.2252, 0.422], ["Si", 0.9829, 0.4861, 0.4256], ["Si", 0.2646, 0.7868, 0.4189], ["Si", 0.4798, 0.9805, 0.4217], ["Si", 0.7772, 0.2753, 0.4303], ["Si", 0.5263, 0.5214, 0.4208], ["Si", 0.7304, 0.7292, 0.4197], ["Si", 0.1261, 0.3763, 0.3834], ["Si", 0.3776, 0.125, 0.3792], ["Si", 0.1239, 0.8825, 0.3752], ["Si", 0.3735, 0.6284, 0.383], ["Si", 0.6306, 0.3713, 0.3829], ["Si", 0.8713, 0.1381, 0.3804], ["Si", 0.6219, 0.8738, 0.3796], ["Si", 0.8788, 0.6252, 0.3807], ["Si", 0.0014, 0.2555, 0.3376], ["Si", 0.2537, 0.0041, 0.3353], ["Si", 0.0004, 0.7491, 0.3369], ["Si", 0.2503, 0.5011, 0.3394], ["Si", 0.5035, 0.2513, 0.3383], ["Si", 0.7498, 0.0024, 0.3386], ["Si", 0.498, 0.7487, 0.3373], ["Si", 0.7523, 0.4983, 0.3382], ["Si", 0.125, 0.125, 0.295], ["Si", 0.375, 0.375, 0.295], ["Si", 0.125, 0.625, 0.295], ["Si", 0.375, 0.875, 0.295], ["Si", 0.625, 0.125, 0.295], ["Si", 0.875, 0.375, 0.295], ["Si", 0.625, 0.625, 0.295], ["Si", 0.875, 0.875, 0.295], ["Si", 0.0, 0.0, 0.2528], ["Si", 0.25, 0.25, 0.2528], ["Si", 0.0, 0.5, 0.2528], ["Si", 0.25, 0.75, 0.2528], ["Si", 0.5, 0.0, 0.2528], ["Si", 0.75, 0.25, 0.2528], ["Si", 0.5, 0.5, 0.2528], ["Si", 0.75, 0.75, 0.2528], ["Si", 0.125, 0.375, 0.2107], ["Si", 0.375, 0.125, 0.2107], ["Si", 0.125, 0.875, 0.2107], ["Si", 0.375, 0.625, 0.2107], ["Si", 0.625, 0.375, 0.2107], ["Si", 0.875, 0.125, 0.2107], ["Si", 0.625, 0.875, 0.2107], ["Si", 0.875, 0.625, 0.2107], ["Si", 0.0, 0.25, 0.1685], ["Si", 0.25, 0.0, 0.1685], ["Si", 0.0, 0.75, 0.1685], ["Si", 0.25, 0.5, 0.1685], ["Si", 0.5, 0.25, 0.1685], ["Si", 0.75, 0.0, 0.1685], ["Si", 0.5, 0.75, 0.1685], ["Si", 0.75, 0.5, 0.1685], ["Si", 0.125, 0.125, 0.1264], ["Si", 0.375, 0.375, 0.1264], ["Si", 0.125, 0.625, 0.1264], ["Si", 0.375, 0.875, 0.1264], ["Si", 0.625, 0.125, 0.1264], ["Si", 0.875, 0.375, 0.1264], ["Si", 0.625, 0.625, 0.1264], ["Si", 0.875, 0.875, 0.1264], ["Si", 1.0, 0.9963, 0.0828], ["Si", 0.2471, 0.2548, 0.083], ["Si", 0.9985, 0.5011, 0.0816], ["Si", 0.2496, 0.7487, 0.0835], ["Si", 0.499, 0.9998, 0.0854], ["Si", 0.7529, 0.2489, 0.0855], ["Si", 0.5014, 0.496, 0.0845], ["Si", 0.7546, 0.7477, 0.0828], ["Si", 0.1169, 0.371, 0.0374], ["Si", 0.3723, 0.1226, 0.0435], ["Si", 0.1251, 0.8705, 0.039], ["Si", 0.3724, 0.6155, 0.0428], ["Si", 0.6347, 0.377, 0.0433], ["Si", 0.8768, 0.1286, 0.0419], ["Si", 0.6266, 0.8771, 0.0441], ["Si", 0.8763, 0.6267, 0.0362], ["Si", 0.9899, 0.2448, 0.9929], ["Si", 0.2207, 0.0303, 0.0015], ["Si", 0.0243, 0.7287, 0.9921], ["Si", 0.227, 0.517, 0.9982], ["Si", 0.5277, 0.2247, 0.0085], ["Si", 0.7319, 0.0214, 0.0026], ["Si", 0.4955, 0.7516, 0.0066], ["Si", 0.7714, 0.4759, 0.9958], ["O", 0.4907, 0.9834, 0.9136], ["Sr", 0.497, 0.2355, 0.4925], ["O", 0.4852, 0.0872, 0.831], ["O", 0.5134, 0.9484, 0.7323], ["O", 0.7108, 0.7869, 0.7696], ["O", 0.1064, 0.1249, 0.9965], ["O", 0.8899, 0.6482, 0.6554], ["Sr", 0.4322, 0.3004, 0.6118], ["Ti", 0.3728, 0.0309, 0.58], ["O", 0.4515, 0.7342, 0.9054], ["Sr", 0.819, 0.3336, 0.9114], ["Sr", 0.4734, 0.7215, 0.6583], ["Ti", 0.3429, 0.1645, 0.8449], ["O", 0.8637, 0.2252, 0.6973], ["O", 0.0311, 0.5423, 0.4719], ["Ti", 0.7947, 0.3768, 0.8115], ["Ti", 0.6647, 0.1398, 0.8355], ["Ti", 0.4633, 0.4302, 0.8014], ["O", 0.9749, 0.2148, 0.943], ["O", 0.6393, 0.1982, 0.8985], ["Ti", 0.3993, 0.3683, 0.9269], ["O", 0.3006, 0.0688, 0.6326], ["Sr", 0.4952, 0.1666, 0.7537], ["O", 0.0296, 0.2751, 0.5769], ["O", 0.1761, 0.5983, 0.6481], ["O", 0.7374, 0.22, 0.4755], ["Sr", 0.918, 0.0858, 0.7803], ["O", 0.6364, 0.6168, 0.4344], ["O", 0.7849, 0.4963, 0.7612], ["O", 0.7754, 0.9879, 0.9545], ["Ti", 0.2589, 0.6769, 0.7874], ["O", 0.0036, 0.913, 0.8507], ["O", 0.3247, 0.9079, 0.5397], ["Ti", 0.7224, 0.2496, 0.6621], ["O", 0.6166, 0.3222, 0.8113], ["O", 0.3567, 0.6779, 0.591], ["Sr", 0.5591, 0.8326, 0.8413], ["O", 0.8133, 0.993, 0.7153], ["Ti", 0.3442, 0.896, 0.7429], ["O", 0.2487, 0.9948, 0.9526], ["O", 0.6203, 0.1196, 0.9868], ["O", 0.9612, 0.9787, 0.459], ["Sr", 0.0621, 0.7414, 0.6938], ["Sr", 0.2751, 0.6154, 0.8886], ["O", 0.8379, 0.4728, 0.574], ["Ti", 0.781, 0.7441, 0.6349], ["Sr", 0.7579, 0.9838, 0.4824], ["O", 0.5717, 0.2492, 0.687], ["O", 0.0636, 0.1026, 0.6462], ["O", 0.2846, 0.5909, 0.5071], ["Sr", 0.0043, 0.459, 0.6237], ["O", 0.5431, 0.0347, 0.4628], ["O", 0.9148, 0.3109, 0.7735], ["Ti", 0.6777, 0.9005, 0.7275], ["O", 0.6778, 0.8158, 0.6792], ["O", 0.3916, 0.8317, 0.9819], ["O", 0.4868, 0.8921, 0.5969], ["O", 0.2178, 0.059, 0.8363], ["Ti", 0.1471, 0.1918, 0.6055], ["Ti", 0.4321, 0.7903, 0.5571], ["O", 0.3934, 0.399, 0.5448], ["O", 0.3675, 0.8856, 0.4357], ["Ti", 0.4495, 0.5324, 0.5175], ["O", 0.9816, 0.7782, 0.9469], ["O", 0.2807, 0.8553, 0.6918], ["O", 0.1096, 0.8187, 0.6097], ["O", 0.7182, 0.5077, 0.9487], ["Sr", 0.1824, 0.3704, 0.5236], ["O", 0.6146, 0.4897, 0.5426], ["O", 0.6668, 0.3199, 0.6104], ["O", 0.0533, 0.97, 0.7051], ["Sr", 0.2408, 0.4422, 0.7001], ["Ti", 0.6464, 0.0477, 0.9183], ["O", 0.4591, 0.4057, 0.7445], ["O", 0.825, 0.7653, 0.5761], ["O", 0.0454, 0.7811, 0.5301], ["Sr", 0.1404, 0.9839, 0.5033], ["O", 0.1795, 0.763, 0.4604], ["Ti", 0.1876, 0.6716, 0.5995], ["O", 0.3615, 0.2886, 0.8068], ["Sr", 0.8271, 0.2114, 0.5617], ["Sr", 0.9056, 0.7064, 0.8782], ["O", 0.2878, 0.0677, 0.7254], ["Ti", 0.3671, 0.8836, 0.9288], ["Ti", 0.9638, 0.8609, 0.5775], ["O", 0.2346, 0.1372, 0.5588], ["O", 0.1328, 0.6247, 0.9807], ["Ti", 0.5915, 0.6234, 0.9208], ["O", 0.9387, 0.0043, 0.5529], ["O", 0.2853, 0.265, 0.4669], ["O", 0.8776, 0.3865, 0.4417], ["O", 0.1117, 0.5692, 0.563], ["O", 0.5792, 0.5693, 0.8052], ["O", 0.4761, 0.2952, 0.9676], ["O", 0.4871, 0.4868, 0.9007], ["Ti", 0.5631, 0.4387, 0.6983], ["O", 0.8482, 0.4756, 0.8498], ["O", 0.6535, 0.6316, 0.6194], ["Ti", 0.2018, 0.0153, 0.681], ["O", 0.2452, 0.8513, 0.8872], ["O", 0.015, 0.4389, 0.701], ["O", 0.4084, 0.7594, 0.7709], ["O", 0.7389, 0.4167, 0.6826], ["O", 0.2123, 0.8692, 0.7801], ["O", 0.1311, 0.1168, 0.4333], ["Ti", 0.6873, 0.4832, 0.5921], ["Ti", 0.1597, 0.8883, 0.8388], ["O", 0.7811, 0.7783, 0.4635], ["O", 0.8936, 0.8957, 0.6381], ["Ti", 0.8813, 0.382, 0.7226], ["O", 0.6889, 0.6995, 0.8853], ["O", 0.4827, 0.464, 0.466], ["O", 0.2801, 0.4656, 0.9525], ["O", 0.8172, 0.2219, 0.8392], ["O", 0.5201, 0.697, 0.5217], ["O", 0.8763, 0.3712, 0.9867], ["O", 0.1493, 0.7045, 0.832], ["O", 0.341, 0.5428, 0.8155], ["O", 0.5873, 0.6009, 0.716], ["O", 0.702, 0.993, 0.8677], ["O", 0.1919, 0.6201, 0.7425], ["Sr", 0.795, 0.624, 0.5148], ["O", 0.6913, 0.0694, 0.7857], ["Ti", 0.1296, 0.6575, 0.5019], ["O", 0.5865, 0.6868, 0.9734], ["Ti", 0.6702, 0.621, 0.7638], ["Ti", 0.9106, 0.0372, 0.6681], ["O", 0.2141, 0.3203, 0.6319], ["O", 0.4548, 0.4746, 0.6606], ["Sr", 0.0221, 0.0035, 0.929], ["O", 0.3318, 0.2572, 0.8923], ["O", 0.7963, 0.1211, 0.6323], ["O", 0.4875, 0.1323, 0.564]]}, "definitions": "The barrier for holes is the channel's valence edge less the insulator's, and that for electrons is the insulator's conduction edge less the channel's. By our own rule, the glass's valence edge passes over one filled level for every 20 anions, which in oxides usually puts it 0.2 to 0.7 eV under the highest, and with nitrogen can put it further. Its conduction edge passes over up to as many empty levels that are spread over fewer than ten atoms.", "run_times": ["r²SCAN and HSE06 on the channel's crystal in our DFT code (8 atoms): 26 s on 16 vCPUs (Intel Xeon).", "melt, quench and vibrations of the glass with PET-MAD, 6 runs (104 atoms): 2,027 to 2,237 s each on 4 vCPUs (AMD EPYC).", "r²SCAN relaxation of the glass in our DFT code, 6 runs (104 atoms): 113 to 345 s each on 16 vCPUs (AMD EPYC).", "levels of the glass in our DFT code, once with HSE06 and twice with dielectric-dependent PBE0, 6 runs (104 atoms): 245 to 674 s each on 16 vCPUs (AMD EPYC, Intel Xeon).", "melt and quench of the insulator on the channel with PET-MAD, 10 runs (221 atoms): 773 to 1,249 s each on 16 vCPUs (AMD EPYC, Intel Xeon).", "r²SCAN relaxation of the stack in our DFT code, 10 runs (221 atoms): 210 to 404 s each on 16 vCPUs (AMD EPYC, Intel Xeon)."]}